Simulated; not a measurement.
{"formula": "VZn3", "space_group": "P4/mmm", "property": "phonon-limited electrical resistivity", "method": {"name": "An attempt at harmonic phonons and their coupling to the electrons by linear response in r²SCAN, without spin–orbit coupling, and then at the Boltzmann equation, whose result our own script scales to the converged plasma energy", "program": "dft", "known_error": "In our tests it gave 0.35 to 1.6 times the measured resistivities of 37 compounds, and typically 0.85 times."}, "notes": ["The remaining notes are on the crystal's structure and ground state.", "r²SCAN can give a metal moments that are too large, or that the real one lacks, and can choose the wrong order."], "caution": "Some of these results are doubtful; see the notes after them.", "structure": {"cell": {"a": 3.877, "c": 3.698}, "sites": [["V", "1a", 0, 0, 0], ["Zn", "1c", 0.5, 0.5, 0], ["Zn", "2e", 0, 0.5, 0.5]], "relaxed_in": "r²SCAN", "starting_structure": "a measured one from the Crystallography Open Database"}, "values": {"resistivity_300K_microohm_cm": null}, "ground_state": {"method": "r²SCAN", "program": "dft", "energy_above_hull_meV_per_atom": 0, "magnetic_order": "antiferromagnetic"}, "notes_on_the_results": {"notes": ["No value is given. The ground state has moments, which a run in PBEsol didn't keep, and this calculation is of the crystal without them.", "The run's numbers follow all the same. They may be far off.", "The DFT code relaxed the crystal again in r²SCAN, where its volume is 2.8% smaller, its cell's proportions change by 5% and its space group becomes Pm-3m. Linear response gave its harmonic phonons and their coupling to the electrons, on a mesh that stands for a supercell 13 Å wide. The electrons' smearing of 0.4 eV, with which the phonons were calculated, can hide a weak charge-density wave. For the sums over the Fermi surface, the phonons and their coupling were interpolated onto a much denser mesh.", "By the Boltzmann equation, phonons give a perfect crystal 12.4 μΩ cm at 300 K.", "Carriers, in r²SCAN: a plasma energy of 4.04 eV, 0.45 states per eV per atom at the Fermi level, and a root mean square speed of 0.43 × 10⁶ m/s.", "Scattering: λ = 0.15, and λ_tr = 0.20 with each collision counted by how much it turns the current. Half of λ_tr comes from phonons under 22.4 meV. The lifetime, by Drude's formula, is 24.1 fs.", "In μΩ cm, the resistivity is 1207 λ_tr over the square of the plasma energy in eV, times 0.92 for how fully 300 K excites the phonons, and times 0.93 for the rest: the current favours the states that scatter least, and the bands change within kT of the Fermi level. With only the temperature and the phonons' excitation changed, as in Ziman's formula, it rises by 0.385% per K at 300 K, and falls to 1.37 μΩ cm at 77 K, where that formula errs high. Half of the resistivity at 77 K comes from phonons under 18.8 meV.", "The mean free path, weighted by the current, is 12.3 nm. A square wire 8 nm wide along an edge of the cubic cell would have 31.8 μΩ cm, if its walls scatter every electron diffusely. Wires in other directions may differ: in our two tests on cubic metals, they gave up to 7% more in NiAl, and about twice as much in ReO₃.", "By Drude's formula, the resistivity is scaled from the plasma energy on the Fermi surface's mesh to the converged one. The mean free path isn't scaled, and its change with the mesh isn't given. With an eighth of the points on the mesh for the Fermi surface, the resistivity comes out within 1%, and the wire's differs by under 1%. The full mesh's density of states is within 3% of the converged one. The phonons' own mesh wasn't refined.", "The remaining notes are on the crystal's structure and ground state.", "The crystal's relaxation began in space group Pm-3m with 4 atoms in the primitive cell, and didn't keep that symmetry."]}, "run_times": {"this_property": ["r²SCAN single point (4 atoms, 150 k-points): 4 s on 4 vCPUs (AMD EPYC).", "r²SCAN relaxation (4 atoms, 640 k-points, 5 steps): 8 s on 4 vCPUs (AMD EPYC).", "r²SCAN relaxation (4 atoms, 3,920 k-points, 4 steps): 9 s on 16 vCPUs (AMD EPYC).", "r²SCAN DFPT electron–phonon coupling with its ground state, Boltzmann resistivity and Eliashberg equations (4 atoms, 864 k-points, 32-point q-mesh, 16,384-point fine k- and q-mesh): 9.7 min on 16 vCPUs (AMD EPYC).", "Together these used 2.6 vCPU-hours."]}}